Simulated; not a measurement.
{"fragment": "SiH3N(C(CH3)(NCH(CH3)2))(CH(CH3)2)", "formula": "SiC8H20N2", "face": "Co(0001)", "about": "Part of a network of reactions for the thermal atomic layer deposition of Co on itself. The slab was cut from the crystal at rev-vdW-DF2's lattice (a = 2.478, c = 4.003 Å), and is 6.0 Å thick, with its lowest 50% of atoms held. It's a magnet in rev-vdW-DF2, with up to 1.7 μB on an atom, and the learned potentials that proposed its structures take no spin. In rev-vdW-DF2's tests of this slab with Cl, CO and an adatom, a finer k-mesh than the energies' moved an energy of adsorption by up to 0.02 eV (1.2%), a wider cell (where the site was the same) by 0.01 eV (0.7%), and more held layers by 0.02 eV (0.9%), where the percentages are of those energies' mean size. r²SCAN+rVV10 makes the clean slab a stronger magnet than rev-vdW-DF2 does (1.80 μB an atom against 1.67), and can stand apart on it: counted from CH₄ and H₂, it puts a C atom 0.67 eV higher, against at most 0.13 on the pure metals without spin.", "method": "Plane-wave PAW DFT. rev-vdW-DF2 made the structures and vibrations, from starts that learned potentials proposed, and r²SCAN+rVV10, optB88-vdW and RPBE are single points on those structures. optB88-vdW is close kin to rev-vdW-DF2, so their agreement shows little, and RPBE has no dispersion, so it binds large fragments too weakly. A star marks what is adsorbed. Each fragment is alone in its cell on a clean face, where a film that grows is crowded and rough. Energies are electronic, with no zero-point energy unless they say so. The slab is Co100, with its lowest 50 atoms held, in a cell of 1.33 nm² by 27.5 Å, with a dipole correction. Its k-mesh is 2×2 shifted for structures and 2×2 shifted for energies, which are extrapolated from a Gaussian smearing of 0.2 eV. Each energy had a search for lower electronic states. rev-vdW-DF2's also tested for a magnet, and the other methods have spin only where it found one. Free molecules and solids were relaxed in rev-vdW-DF2 too, in cells and meshes of their own, and each method has one cutoff for them and the slab. Atoms count as bonded within 1.22 times the sum of their covalent radii plus 0.1 Å, and hollows of different stacking aren't told apart. Wavenumbers are with the slab held still, so by the reduced mass the stretch of a bond to one of its atoms is too low, by up to about half where that atom is much the lighter.", "search": "The learned potential PET-MAD relaxed 112 starts, which were made by bringing the free molecule down onto the face, so a form that lies behind a barrier isn't among them. It then tried 96 changes to the lowest. Another learned potential relaxed 144 more starts. DFT relaxed 4 of the proposed structures.", "known_errors": ["Against 9 binding energies of H, O and small molecules on Ru, Rh and Ir, derived from measurements, the mean absolute error was 0.33 eV (29% of the mean size) in rev-vdW-DF2, 0.49 (43%) in r²SCAN+rVV10, 0.33 (29%) in optB88-vdW and 0.29 (25%) in RPBE. In rev-vdW-DF2, all of them were too strong. RPBE's error is mostly that of NH₃ and two alkanes, which it binds too weakly or not at all. In rev-vdW-DF2, 7 differences between them of over 0.2 eV (0.61 on average) were 25% off, and 100% had the right sign. So rev-vdW-DF2 missed our pass mark (0.2 eV and 25%, with differences under 50% off and 85% right in sign). Trends between faces are barely tested. No measured case had a halogen, a precursor or a large ligand, or was on Mo or a compound.", "A random 75 early fragments were searched again, about three times as hard and from another seed. In rev-vdW-DF2 that found a state over 0.1 eV lower (3% of a mean formation energy) in 6 of them, by at most 0.8 eV. The larger ones among them had had about 50 to 65 starts on PET-MAD, where later ones have 112."], "first_starts_that_became_something_else_on_PET-MAD": {"SiN(C(CH3)(NCH(CH3)2))(CH(CH3)2)* + 3 H*": 58, "SiHN(C(CH3)(NCH(CH3)2))(CH(CH3)2)* + 2 H*": 20, "SiHN(C(CH2)(NCH(CH3)2))(CH(CH3)2)* + 3 H*": 4}, "adsorption_energy_eV": {"reaction": "SiH3N(C(CH3)(NCH(CH3)2))(CH(CH3)2)(g) → SiH3N(C(CH3)(NCH(CH3)2))(CH(CH3)2)*", "rev-vdW-DF2": -0.52, "r²SCAN+rVV10": -0.7, "optB88-vdW": -0.71, "RPBE": 0.67, "range": "1.38 eV, 212% of their mean size (0.19 eV without RPBE)", "signs": "differ, but only by RPBE's"}, "formation_energy_eV": {"reaction": "8 CH4(g) + 2 NH3(g) + SiH4(g) → SiH3N(C(CH3)(NCH(CH3)2))(CH(CH3)2)* + 11 H2(g)", "rev-vdW-DF2": 5.95, "r²SCAN+rVV10": 6.69, "optB88-vdW": 5.65, "RPBE": 8.98, "range": "3.33 eV, 49% of their mean size (1.04 eV without RPBE)", "signs": "agree"}, "desorption": {"about": "Whole, by detailed balance with an ideal gas, assuming that every collision sticks with no barrier, on 15 sites a nm². It may react sooner. The adsorbate's atoms vibrate harmonically on a rigid slab, with imaginary modes and those under 50 cm⁻¹ raised to that, which understates the entropy of what is loosely bound.", "°C": [200, 300, 400], "rev-vdW-DF2_zero_point_change_on_adsorbing_eV": -0.04, "free_energy_of_adsorption_at_10_Pa_eV": {"rev-vdW-DF2": [0.81, 1.09, 1.36], "r²SCAN+rVV10": [0.63, 0.91, 1.18], "optB88-vdW": [0.62, 0.9, 1.17]}, "log10_rate_constant_per_s": {"rev-vdW-DF2": [12.5, 13.3, 13.9], "r²SCAN+rVV10": [10.5, 11.7, 12.5], "optB88-vdW": [10.4, 11.6, 12.5], "range": [2.1, 1.7, 1.4]}, "unbound_at_this_structure_or_too_weakly_bound_for_a_rate_in": ["RPBE"]}, "in_rev-vdW-DF2": {"bonded": "no bond to the slab", "bonds_to_the_slab_Å": "none, and the nearest contact is 2.28 Å", "own_bonds_Å": {"C1–C5": 1.52, "C5–N6": 1.29, "N6–C7": 1.45, "C7–C9": 1.53, "C7–C13": 1.53, "C5–N17": 1.4, "N17–Si18": 1.76, "Si18–H19": 1.49, "Si18–H20": 1.49, "Si18–H21": 1.49, "N17–C22": 1.49, "C22–C24": 1.53, "C22–C28": 1.53}, "bader_charge_e": -0.04, "bader_charges_e": {"C1": 0.01, "C5": 1.03, "N6": -1.13, "C7": 0.38, "C9": 0.01, "C13": 0.02, "N17": -1.45, "Si18": 2.76, "C22": 0.33, "C24": 0.01, "C28": 0.0}, "work_function_eV": {"clean": 5.22, "with_it": 4.41}, "moment_of_the_cell_μB": {"clean": 165.6, "with_it": 165.53}, "largest_move_of_a_slab_atom_Å": 0.02, "wavenumbers_cm-1": "29 40 44 49 57 63 74 84 98 109 124 139 156 184 217 243 244 255 275 295 302 333 399 420 442 464 489 515 569 647 679 698 797 849 882 894 898 913 922 929 937 944 959 996 1008 1029 1105 1107 1117 1134 1153 1166 1266 1279 1300 1308 1314 1327 1336 1339 1353 1356 1389 1404 1410 1411 1423 1424 1431 1434 1445 1457 1604 2144 2168 2199 2786 2790 2852 2870 2910 2919 2957 2961 2965 2968 2973 3007 3008 3014 3014 3016 3041", "structure_Å": "C1 0.00 0.00 6.22; H2 -0.04 0.82 6.95; H3 -0.33 -0.92 6.72; H4 1.05 -0.15 5.94; C5 -0.83 0.31 4.99; N6 -0.43 1.02 3.99; C7 0.91 1.60 3.98; H8 1.29 1.77 5.01; C9 1.89 0.67 3.26; H10 2.89 1.11 3.19; H11 1.51 0.47 2.23; H12 1.97 -0.32 3.75; C13 0.84 2.96 3.30; H14 0.14 3.64 3.82; H15 0.44 2.83 2.27; H16 1.83 3.44 3.24; N17 -2.12 -0.24 4.98; Si18 -2.89 -0.80 6.45; H19 -2.51 0.06 7.61; H20 -2.54 -2.21 6.78; H21 -4.36 -0.70 6.27; C22 -2.92 -0.08 3.73; H23 -2.17 0.02 2.93; C24 -3.75 1.20 3.75; H25 -3.10 2.07 3.92; H26 -4.52 1.16 4.54; H27 -4.26 1.33 2.79; C28 -3.75 -1.33 3.45; H29 -4.24 -1.22 2.47; H30 -4.56 -1.48 4.18; H31 -3.13 -2.23 3.42"}, "doubts": ["Some of these results are doubtful; see the notes after them."], "notes_on_the_results": {"doubts": ["In DFT 1 of its 4 starts didn't stay whole, and the lowest of those became SiHN(C(CH3)(NCH(CH3)2))(CH(CH3)2)* + 2 H*, so this minimum may be a high and short-lived one, whose energy is no guide to how strongly the face binds it."]}, "run_times": ["a search for a fragment's poses with the learned potential PET-MAD (131 atoms): 1,827 s on 16 vCPUs (AMD EPYC).", "relaxations with a learned potential, and not DFT (131 atoms): 50 s on one shared H100.", "rev-vdW-DF2 relaxation of a slab, 5 runs (100 to 131 atoms): 225 to 4,288 s each on 16 vCPUs (AMD EPYC, Intel Xeon).", "rev-vdW-DF2 single point on a slab, with a search for lower electronic states, 3 runs (100 to 131 atoms): 280 to 765 s each on 16 vCPUs (AMD EPYC, Intel Xeon).", "r²SCAN+rVV10 single point on a slab, with a search for lower electronic states, 2 runs (100 to 131 atoms): 720 to 1,180 s each on 16 vCPUs (AMD EPYC, Intel Xeon).", "optB88-vdW single point on a slab, with a search for lower electronic states, 2 runs (100 to 131 atoms): 469 to 644 s each on 16 vCPUs (Intel Xeon).", "RPBE single point on a slab, with a search for lower electronic states, 2 runs (100 to 131 atoms): 252 to 626 s each on 16 vCPUs (AMD EPYC, Intel Xeon).", "rev-vdW-DF2 force constants of an adsorbate by finite differences in the DFT code, 6 runs (131 atoms): 2,046 to 6,419 s each on 16 vCPUs (AMD EPYC, Intel Xeon)."]}